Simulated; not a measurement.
{"formula": "TaV2Ga", "space_group": "P4/mmm", "property": "magnetic ordering temperature, exchange couplings and magnons", "method": {"name": "r²SCAN linear response, with a classical Monte Carlo", "program": "The DFT code and UppASD 6.0.2"}, "notes": ["The spins are turned slightly, with all the electrons free to relax, and the energy is mapped on E = −Σ J e·e over pairs of unit vectors, so a positive J favours parallel spins.", "The Curie–Weiss temperature is much rougher than an ordering temperature, and can have the wrong sign where couplings compete.", "A coupling's neighbours are the number of such pairs that an atom of its first site has, on average.", "The values leave out spin–orbit coupling.", "The remaining notes are on the crystal's structure and ground state.", "r²SCAN can give a metal moments that are too large, or that the real one lacks, and can choose the wrong order.", "r²SCAN's large moments on V made several metals' volumes over 5% too large in our tests."], "caution": "Some of these results are doubtful; see the notes after them.", "values": {"neel_temperature_K": 800, "mean_field_temperature_K": 1200, "curie_weiss_temperature_K": -874, "model_keeps_the_order": true, "magnon_bandwidth_meV": 479, "fastest_magnon_speed_km_per_s": 140, "mean_spins_with_what_they_induce_μB": {"V": 1.55}, "chief_couplings": [{"pair": "V–V", "distance_Å": 2.92, "neighbours": 1, "spins": "opposed", "J_meV": -39.7}, {"pair": "V–V", "distance_Å": 2.99, "neighbours": 1, "spins": "opposed", "J_meV": -127.2}, {"pair": "V–V", "distance_Å": 3.21, "neighbours": 4, "spins": "opposed", "J_meV": -3.0}, {"pair": "V–V", "distance_Å": 4.34, "neighbours": 4, "spins": "parallel", "J_meV": 9.9}, {"pair": "V–V", "distance_Å": 4.54, "neighbours": 4, "spins": "parallel", "J_meV": 8.9}, {"pair": "V–V", "distance_Å": 5.4, "neighbours": 4, "spins": "opposed", "J_meV": -13.3}, {"pair": "V–V", "distance_Å": 5.43, "neighbours": 4, "spins": "opposed", "J_meV": -16.2}]}, "structure": {"cell": {"a": 3.208, "c": 5.915}, "sites": [["Ta", "1a", 0, 0, 0], ["V", "2h", 0.5, 0.5, 0.2529], ["Ga", "1b", 0, 0, 0.5]], "relaxed_in": "r²SCAN", "starting_structure": "a calculated one from the Alexandria database"}, "ground_state": {"method": "r²SCAN", "program": "dft", "energy_above_hull_meV_per_atom": 59, "magnetic_order": "antiferromagnetic"}, "notes_on_the_results": {"notes": ["The state that began with all its spins parallel has lost its moments, and lies 76 meV per spin above this order in r²SCAN, which is far less than parallel spins do in the model. So its spins don't follow the model, and none of these values can be relied on.", "In this calculation it is a metal.", "All of one atom's couplings add up to: V +311 meV. In such a sum each counts as positive where it favours this order. The model fades them out between 12 and 24 Å, and each sum is of the faded ones, though the chief couplings are given whole. In the model, parallel spins lie 269 meV per spin above this order, with the structure held.", "In the model this order is stable against every small turn, so no spiral, canting or other order lies lower.", "Couplings that oppose this order cancel 30% of those that favour it. The Monte Carlo's figure is sensitive to errors in that share.", "The magnons are from linear spin-wave theory without anisotropy. The long waves' speed in the slowest direction couldn't be settled. The higher magnons would be broadened by the electrons' spin flips.", "The response is on a k-mesh of 864 points, with a smearing of 0.1 eV.", "A metal's distant couplings converge slowly. In our test on 142 metals of up to 16 atoms, by the force theorem, a k-mesh 1.5 times as fine, with the couplings faded out by 36 Å, changed the mean-field temperature by a median 1%. It changed those stiffnesses and magnon speeds that we would give as values by a median 3%, and one in ten by over 14%, and it reversed the order's stability against small turns in 9 of the metals."]}, "run_times": {"this_property": ["r²SCAN single point (8 atoms, 108 k-points, spin-polarised, light settings): 10 s on 4 vCPUs (Intel Xeon).", "r²SCAN single point with exchange couplings (8 atoms, 864 k-points, spin-polarised): 11 min on 8 vCPUs (Intel Xeon).", "UppASD, classical Heisenberg Monte Carlo temperature scan with the model's ground state and spin waves (4 spins and 3,824 couplings per cell, supercells of some thousands of spins): 8.1 min on 4 vCPUs (Intel Xeon).", "Together these used 2.0 vCPU-hours."]}}